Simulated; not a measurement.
{"formula": "Tl2CuAsO4", "space_group": "P2_1", "property": "refractive index and optical absorption", "method": {"name": "r²SCAN by independent particles, moved to HSE06's gap, without excitons, local fields, phonons or spin–orbit coupling", "program": "dft", "known_error": "In our tests on 54 crystals with direct gaps over 1.2 eV, it missed the refractive index measured below the gap by 3% on average, while Abbe numbers were about a quarter too high, and absorption near the edge was often only half the measured."}, "notes": ["If p, d or f levels of Tl form a band edge, spin–orbit coupling mixes them, which can brighten a weak or forbidden transition, though not one that parity forbids, and can shrink the spread between polarisations.", "The onsets share the error of HSE06's gap. In our tests on 80 compounds of Cu or Ag, HSE06 missed the measured gap by 0.35 eV on average, and was usually too narrow.", "Coordinates of k are in the reciprocal axes of the conventional cell.", "The remaining notes are on the crystal's structure and ground state.", "r²SCAN binds monovalent Cu in oxides too weakly against divalent Cu and the metal, by about 0.1 eV for each Cu atom in our test against measurement. So it makes Cu₂O unstable against CuO and Cu, though the real one is stable.", "r²SCAN puts Cu's and Ag's filled d levels too high, so such a compound's gap is typically 0.8 to 1.5 eV too narrow, and can close.", "With spin–orbit coupling a gap in r²SCAN is usually too narrow, so it needn't be nearer the real one than the gap without."], "caution": "Some of these results are doubtful; see the notes after them.", "values": {"refractive_index_at_long_wavelengths": 2.13, "electronic_permittivity": 4.54, "refractive_index_at_589_nm": 2.23, "refractive_index_at_589_nm_by_polarisation": {"at 43° from c": 2.17, "along b": 2.25, "at 35° from a": 2.26}, "birefringence_at_long_wavelengths": 0.066, "birefringence_at_589_nm": 0.096, "abbe_number": 15, "onset_of_direct_absorption_at_1_per_μm_eV": 3.28, "onset_above_band_gap_eV": 0.41, "onset_of_direct_absorption_at_10_per_μm_eV": 3.64, "direct_absorption_at_589_nm_per_μm": 0, "efficiency_of_an_ideal_solar_cell_0.5_μm_thick_by_direct_absorption_percent": 1.9}, "structure": {"cell": {"a": 6.283, "b": 5.243, "c": 8.672, "beta": 98.08}, "sites": [["Tl", "2a", 0.1749, -0.0332, 0.1708], ["Tl", "2a", 0.2778, 0.5, 0.5023], ["Cu", "2a", 0.4001, 0.3792, 0.9934], ["As", "2a", 0.2153, 1.003, 0.7658], ["O", "2a", 0.0415, 0.8876, 0.8799], ["O", "2a", 0.1301, 0.959, 0.5751], ["O", "2a", 0.2384, 0.3286, 0.7997], ["O", "2a", 0.5323, 0.3781, 0.1952]], "relaxed_in": "r²SCAN", "starting_structure": "a calculated one from the Materials Project"}, "ground_state": {"method": "r²SCAN", "program": "dft", "energy_above_hull_meV_per_atom": 29, "magnetic_order": "none"}, "notes_on_the_results": {"notes": ["Every transition is moved up by 0.97 eV, which makes the least direct gap 3.26 eV, as in HSE06. The band gap in HSE06 is 2.88 eV, and without phonons nothing is absorbed between the two.", "The transition across r²SCAN's least direct gap, at a point near k = (0.5, 0.3, −0.5), is weak: its Kane energy 2|p|²/m is 0.23 eV, as a mean over polarisations. The first transition at that point whose mean Kane energy is 1 eV or more lies 1.44 eV higher.", "Some polarisation reaches 1 per μm at 3.26 eV, and at 3.60 eV all of them do, a spread of 0.34 eV. The first polarisation lies at 38° from a and the last at 49° from a, 86° apart.", "Up to 10 eV, the mean ε₂, smoothed by 0.1 eV, has a peak of 5.2 at 5.4 eV.", "Sunlight (AM1.5G) offers 2.6 mA/cm² above the band gap of 2.88 eV, of which a film 500 nm thick on a mirror, with no reflection at its front, absorbs 0.8 by direct transitions. With only the radiative loss of a perfect absorber with that gap, a film's efficiency would be 1.9%. With so indirect a gap a real film also absorbs with a phonon's help, as silicon does, and could be far more efficient.", "Spin–orbit coupling, which is left out, narrows the least direct gap by 0.12 eV, and may move the onsets by as much.", "The remaining notes are on the crystal's structure and ground state.", "The crystal's relaxation moved far from the starting structure.", "Another structure of this formula, one from the Materials Project in space group P2_1/c, lies 11 meV per atom below the crystal."]}, "run_times": {"this_property": ["HSE06 single point with band energies (16 atoms, 36 k-points, bands at 4 k-points): 28 s on 16 vCPUs (AMD EPYC).", "r²SCAN single point with independent-particle optics (16 atoms, 60 k-points, 30-point k-mesh for the optics, 141 bands, k·p interpolation between the k-points): 63 s on 4 vCPUs (AMD EPYC).", "r²SCAN single point with independent-particle optics (16 atoms, 60 k-points, 1 k-point for the optics, 25 empty bands): 38 s on 4 vCPUs (AMD EPYC).", "Together these used 14 vCPU-minutes."]}}